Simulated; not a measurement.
{"formula": "BN", "space_group": "P6_3/mmc", "property": "point defect", "of": {"defect": "Rh on B's site"}, "method": {"name": "r²SCAN+rVV10 supercell at one k-point, searched from several starting structures in PBEsol, corrected for its size, and set against HSE06's band edges", "program": "VASP 6.6.1, with our DFT code for the band edges and the permittivity, and pydefect 0.10.1 for the correction", "known_error": "Twenty-nine levels of Ti to Cu, nearly all in tetrahedral semiconductors, were 0.2 eV from measured ones on average, but both in gaps of over 3.5 eV were 0.8 too high; formation energies were 0.5 eV off for Schottky and Frenkel pairs, nearly all in halides, and a like calculation of neutral oxygen vacancies was 0.8 eV off; those tests had no 4d or 5d guest."}, "notes": ["Charges from +2 to −4 were calculated, in a supercell of 96 atoms whose images lie 9.9 Å apart. There, at one mean-value k-point, away from Γ, VASP relaxed 18 defect structures with PBEsol, and then, with r²SCAN+rVV10, the best at each charge that the defect held. A relaxation stops, often at its first step in the second functional, once it is predicted to gain under 4 meV more in the first or 8 meV in the second, and that gain is counted. One that runs out of steps may have up to 50 meV left. The size correction (after Kumagai and Oba) uses a static permittivity of 3.2 to 6.3 by axis.", "Each charge's spin was chosen at a k-point that splits degenerate levels, and in PBEsol unless another came close there, so a higher one may be the true one. An electron that might trap itself beside it wasn't sought. Only the nearest neighbours are listed, so longer bonds may be left out.", "The remaining notes are on the crystal's structure and ground state.", "The gap in r²SCAN+rVV10 is typically 20 to 30% too narrow, by our tests."], "caution": "Some of these results are doubtful; see the notes after them.", "values": {"stable_charges": null, "transition_levels": null, "formation_energy_with_fermi_level_at_valence_band_top_eV": null, "formation_energy_with_fermi_level_in_mid_gap_eV": null}, "structure": {"cell": {"a": 2.501, "c": 6.526}, "sites": [["B", "2c", "1/3", "2/3", 0.25], ["N", "2d", "1/3", "2/3", 0.75]], "relaxed_in": "r²SCAN+rVV10", "starting_structure": "a measured one from the Crystallography Open Database"}, "ground_state": {"method": "r²SCAN+rVV10", "program": "our DFT code", "energy_above_hull_meV_per_atom": 0, "magnetic_order": "none"}, "notes_on_the_results": {"notes": ["The band edges are HSE06's, by our DFT code, 5.5 eV apart. Aligned by the mean electrostatic potential, HSE06's valence-band top lies 0.54 eV below r²SCAN+rVV10's, and its conduction-band bottom 0.23 eV above r²SCAN+rVV10's, whose gap is 4.76 eV with the supercell's settings. Unless it is said below, a deep level stays put while those edges move, so its depth changes by that edge's shift.", "The defect's levels aren't settled, since at a charge of 0 the whole cell rearranged. Started from the same rearrangement, the perfect supercell gains nothing that matters in PBEsol, so the rearrangement is the defect's own, and reaches too far for this cell.", "The study goes on without counting those runs of the defect, so none of the numbers below is settled. That leaves no calculated state at a charge of 0, though one there may be stable. It may lie far lower, so any formation energy below may be far too high, and any charge beyond those that were calculated is a guess. As the Fermi level rises through the gap, the defect's charge goes from +1 to −1, then −2, then −3. (+1/−1) isn't settled: at a charge of 0, a state that holds its hole may be missing. Whatever that state's energy, the charges +1 and −1 cross 2.56 eV above the valence-band top and 2.96 eV below the conduction-band bottom, so the acceptor level is at least that deep. The charge of +1 may not be stable at all, since the state at a charge of 0 may lie lower. (−1/−2) lies 4.78 eV above the valence-band top and 0.74 eV below the conduction-band bottom. (−2/−3) lies 5.29 eV above the valence-band top and 0.23 eV below the conduction-band bottom.", "At a charge of −1, with one unpaired electron and 62% of the atoms' spin on one Rh, it has 4 N at 1.97 to 2.27 Å and 1 B at 2.23 Å, where B had 3 N at 1.44 Å, and lies 1.4 Å off the site. At a charge of +1, with one unpaired electron and 56% of the atoms' spin on one Rh, it has 4 N at 1.89 to 2.25 Å, where B had 3 N at 1.44 Å, and lies 1.3 Å off the site. At a charge of −2, it has 4 N at 1.97 to 2.17 Å and 2 B at 2.24 Å, where B had 3 N at 1.44 Å, and lies 1.3 Å off the site. At a charge of −3, with one unpaired electron and 60% of the atoms' spin on one Rh, it has 4 N at 2.09 to 2.24 Å and 3 B at 2.18 to 2.24 Å, where B had 3 N at 1.44 Å, and lies 1.0 Å off the site, and one N atom has moved 0.9 Å off its site.", "Formation energy, not settled: 6.72 eV with the Fermi level in mid-gap (4.36 eV at the valence-band top and 3.00 eV at the conduction-band bottom), under the conditions of growth that favour the defect most, with chemical potentials, counted from the elements at 0 K, of 0.00 eV for Rh and −1.79 eV for B, in equilibrium with N₂ gas at 1000 K and 1 bar and elemental Rh.", "At a charge of −2 the defect can capture a hole from the valence-band top, which frees 4.78 eV. Its luminescence isn't settled, since its levels aren't, so these numbers are only for information. The atoms then move, by 5.0 amu^½ Å in mass-weighted distance, and give 0.81 eV to phonons, so the emission peaks at 3.97 eV. Of that relaxation, 0.12 eV is the correction for the cell's size, mostly for the ions' polarisation beyond it. The motion and its forces are only those within the cell. By the forces that set off that motion, the phonons' mean energy is 82 meV, and so the Huang–Rhys factor is 9.8. That makes the band 0.61 eV wide at half its height in the cold, and 0.63 eV at 300 K. The two states' parabolas cross 4.9 eV up, which is the classical barrier to capture without light. Any error in HSE06's gap passes into these energies.", "At a charge of 0 at least one starting structure didn't settle, or rearranged the whole cell, and is left out. Where Rh has a partly filled d or f shell, its levels are less sure, since r²SCAN misplaces such a shell. That near the conduction-band bottom, and at so high a charge, (−2/−3) may not lie in the gap at all, given the error of the correction for the cell's size.", "These further numbers aren't settled. A state at a charge of 0 isn't counted, since the whole cell rearranged. If it is counted, then by r²SCAN+rVV10's own states, at +2, +1, 0, −1, −2, −3 and −4, (+1/0) lies 0.93 eV above the valence-band top, and (0/−1) lies 1.32 eV below the conduction-band bottom. The formation energy in mid-gap is then 5.29 eV, under the conditions of growth that favour the defect most.", "No functional gave this defect settled charges or levels, so there are none to compare.", "Across a series of dopants on B's site in this crystal, r²SCAN+rVV10, HSE06 and DD-RSH-CAM mostly agree on the trend of the levels that all three give as values. Among 12 dopants, 66 pairs of those levels have the same charges and lie at least 5% of the gap apart in some functional, and all three put 54 of these pairs in the same order. That leaves out any level that one of them doesn't settle, on which they may agree less. On whether a dopant can turn positive, negative, both or neither anywhere in the gap, they agree for 9 of the 9 whose stable charges all three give."]}, "run_times": {"this_property": ["Our DFT code, r²SCAN single point, 2 runs (4 atoms): 3 s (324 k-points) and 7 s (1,350 k-points) on 4 vCPUs.", "Our DFT code, r²SCAN single point with band energies, 4 runs (4 atoms): from 2 s (720 k-points, bands at 4 k-points) to 4 s (324 k-points, bands at 140 k-points) on 4 vCPUs, summing to 12 s.", "Our DFT code, HSE06 single point with band energies (4 atoms, 192 k-points, bands at 6 k-points): 12 s on 16 vCPUs (AMD EPYC).", "Our DFT code, r²SCAN DFPT Γ-point phonons, permittivity and Born charges with their ground state (4 atoms, 324 k-points, further k-points of its own for the field's response): 8 s on 4 vCPUs (Intel Xeon 6975P-C).", "pydefect, finite-size charge corrections, 24 runs: 2 to 3 s each on 4 vCPUs, summing to 66 s.", "Its runs, timed or not, include those on the perfect crystal, and any on an element, but not those behind its hull of competing phases."]}}